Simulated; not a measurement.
{"step": "Ru(dmbd)(CO)3* + O* → Ru(CH3C(CH)C(CH2)CH3)(CO)3* + OH*", "covered_by": "O*, 10 in the cell, or 5.9 a nm²", "abbreviations": {"dmbd": "2,3-dimethylbutadiene, C6H10"}, "face": "Ru(10-15)", "about": "Part of a network of reactions for the thermal atomic layer deposition of Ru on itself. The slab was cut from the crystal at rev-vdW-DF2's lattice (a = 2.711, c = 4.276 Å), and is 7.2 Å thick, with its lowest 50% of atoms held. It has narrow (0001) terraces, between steps of both close-packed sorts. In rev-vdW-DF2's tests of this slab with Cl, CO and an adatom, a finer k-mesh than the energies' moved an energy of adsorption by up to 0.01 eV (0.6%), a wider cell (where the site was the same) by 0.01 eV (0.6%), and more held layers by 0.13 eV (7.0%), where the percentages are of those energies' mean size.", "method": "Plane-wave PAW DFT in our DFT code. rev-vdW-DF2 made the structures and vibrations, from starts that learned potentials proposed, and r²SCAN+rVV10, optB88-vdW and RPBE are single points on those structures. optB88-vdW is close kin to rev-vdW-DF2, so their agreement shows little. RPBE has no dispersion, so it binds large fragments too weakly, to the slab and to each other. A star marks what is adsorbed. Energies are electronic, with no zero-point energy unless they say so. PET-MAD ran with D3 dispersion. The slab is Ru100, with its lowest 50 atoms held, in a cell of 1.69 nm² by 25 Å, with a dipole correction. Its k-mesh is 2×2 shifted for structures and 2×2 shifted for energies, which are extrapolated from a Gaussian smearing of 0.2 eV. Each energy had a search for lower electronic states. rev-vdW-DF2's also tested for a magnet, and the other methods have spin only where it found one. In a bond or a structure the slab's atoms are marked (s) and the layer's (l), and z is from the slab's highest atom under the layer alone. Atoms count as bonded within 1.22 times the sum of their covalent radii plus 0.1 Å, and hollows of different stacking aren't told apart. Wavenumbers are with the slab held still, so by the reduced mass the stretch of a bond to one of its atoms is too low, by up to about half where that atom is much the lighter. The layer is held still too, so the stretch of a heavy atom's bond to one of its light atoms can be several times too low. The layer's copies are spectators, and whatever the equation names is added to them. Every structure has that same count, which stay whole on the slab but are arranged anew, and its energy is taken against the layer alone, as its own search arranged it, which needn't be the lowest way. What is added can squeeze the spectators into the rest of a small cell, which can cost more than on a wide face at this coverage. Only a metal atom that is added, bare or in a complex, may bond to spectators, and not if one of its ligands is their like. Any other bond to one counts as another species, and so as another step. Whether such a layer would form, or last at a process's temperature, isn't tested here. Each reactant and product is at its lowest found, in a cell of its own with the whole layer. But Ru(dmbd)(CO)3* was sought by landing the free molecule, so a lower form may lie behind a barrier. A path may pass through such a form, and the values still count from the given one.", "the_layer_alone_in_rev-vdW-DF2": {"copies_by_their_bonds": {"O to 3 Ru": 8, "O to 2 Ru": 2}}, "search": "The learned potential PET-MAD began 18 scans and 40 guesses with the bonds half made, tried tops in 64 further arrangements of the spectators, and refined the lowest. A further search put DFT's top on the clean face among the spectators. DFT tried only the lowest few paths, and a lower one may exist. Moves between sites, of the spectators too, are taken to be faster than the step.", "known_errors": ["Against 15 barriers of small molecules on Ru, Rh, Ir and NiAl, derived from measurements (three are those of functionals that match molecular beams, one of them RPBE), the mean absolute error was 0.41 eV (46% of the mean size) in rev-vdW-DF2, 0.50 (55%) in r²SCAN+rVV10, 0.35 (39%) in optB88-vdW and 0.16 (18%) in RPBE. On average rev-vdW-DF2 put the 7 from the gas 0.56 eV (77%) too low, the 5 splittings on the surface 0.29 eV (31%) too low and the 3 recombinations 0.28 eV (22%) too high. In rev-vdW-DF2, 29 differences between them of over 0.2 eV (0.87 on average) were 58% off, and 86% had the right sign. So rev-vdW-DF2 missed our pass mark (0.2 eV and 25%, with differences under 50% off and 85% right in sign). RPBE met it. Trends between faces are barely tested. No measured case had a halogen, a precursor or a large ligand, or was on Mo or a silicide.", "In all 26 whole reactions that were checked against tabulated enthalpies (of metal halides, carbonyls and RuO₄), all four methods put the way from the gaseous precursor to the film too far uphill, by a mean 1.6 to 1.9 eV a molecule (47% to 57% of the mean size). Their spread doesn't show this error, and how it's shared among the steps is unknown.", "That check is of clean faces. Among spectators only two values were checked, water's binding among O on Ru and CO's barrier to burning among O on Rh (with 0.44 of a layer, against the measured 0.5), and the mean absolute error was 0.18 eV (20% of the mean size) in rev-vdW-DF2, 0.33 (37%) in r²SCAN+rVV10, 0.18 (21%) in optB88-vdW and 0.27 (30%) in RPBE. These are too few for a pass.", "A lower arrangement may exist. A fragment that is no step's reactant has seldom had such a start.", "Of 161 random states and tops on covered faces, a search twice as long from another seed found one lower by over 0.1 eV for 29 (18%), by 1.12 eV at most, and only a higher one for 25. It found one for 1 of the 2 that had none.", "In 14 random cases with no spin in the narrower cells, VASP's r²SCAN+rVV10 gave the saddles' heights over their two ends within 0.008 eV of this program's on average (1.0% of their mean size), and 0.04 eV at worst."], "outcome": "On the lowest proposed path DFT couldn't converge this step's saddle, so the barrier is only an estimate, which may be too high or too low. The top is no stationary point: DFT relaxed it with its reacting coordinates held where PET-MAD's path was highest, and with springs on any other bond within the adsorbate that was about to part. ", "top_above_the_reactants_eV": {"clean": {"rev-vdW-DF2": 1.7, "r²SCAN+rVV10": 1.8, "optB88-vdW": 1.74, "RPBE": 1.68}}, "in_rev-vdW-DF2": {"apart": {"Ru(dmbd)(CO)3*": "Ru to 4 Ru; C to 2 Ru (×2); O to 1 Ru; C to 1 Ru; O to 2 Ru", "O*": "O to 3 Ru"}, "at_the_top": {"bonds_to_the_slab_Å": {"Ru1–Ru(s)": [2.71, 2.8, 2.81, 2.87, 2.97], "C2–Ru(s)": [2.22, 2.22], "H3–Ru(s)": [1.87], "C18–Ru(s)": [2.04], "O19–Ru(s)": [2.39], "C20–Ru(s)": [2.06, 2.29, 2.31], "O21–Ru(s)": [2.14], "C22–Ru(s)": [1.96], "O24–Ru(s)": [2.01, 2.02]}, "own_bonds_Å": {"Ru1–C5": 2.35, "C2–C5": 1.49, "C5–C6": 1.51, "Ru1–C10": 2.26, "C5–C10": 1.46, "Ru1–C11": 2.29, "C10–C11": 1.41, "C10–C14": 1.51, "Ru1–C18": 2.02, "C18–O19": 1.21, "Ru1–C20": 2.12, "C20–O21": 1.25, "Ru1–C22": 2.24, "C22–O23": 1.18}, "bader_charge_e": -1.65, "bader_charges_e": {"Ru1": 0.52, "C2": -0.41, "C5": -0.08, "C6": 0.0, "C10": -0.05, "C11": -0.1, "C14": 0.03, "C18": 0.64, "O19": -1.1, "C20": 0.39, "O21": -1.06, "C22": 0.75, "O23": -1.08, "O24": -0.88}, "work_function_eV": {"the_layer_alone": 5.87, "with_it": 5.38}, "to_the_nearest_spectators_Å": ["C18–O(l) 2.71", "H7–O(l) 2.72", "C22–O(l) 2.75"]}}, "notes": ["Ru(dmbd)(CO)3* is bound differently on the clean face (Ru to 5 Ru; C to 2 Ru (×2); C to 1 Ru (×2); O to 1 Ru (×2)), so the two faces' values are of unlike states.", "Some of the clean face's values are from a cell of another width.", "The two faces' tops are bound in unlike ways, so their difference includes a change of path."], "doubts": ["Some of these results are doubtful; see the notes after them."], "notes_on_the_results": {"doubts": ["On PET-MAD 18 of 112 starts of Ru(dmbd)(CO)3* on the clean face broke up, so it may split as it lands. Its state is only the lowest that stayed whole."]}, "run_times": ["a search for a fragment's layers with the learned potential PET-MAD (140 atoms): 4,876 s on 16 vCPUs (AMD EPYC).", "anneals by molecular dynamics, and relaxations with a learned potential, and not DFT (110 atoms): 48 s on one shared H100.", "relaxations with a learned potential, and not DFT (110 atoms): 1 s on one shared H100.", "rev-vdW-DF2 relaxation of a slab in our DFT code, 5 runs (110 atoms): 116 to 200 s each on 16 vCPUs (AMD EPYC).", "rev-vdW-DF2 single point on a slab in our DFT code, with a search for lower electronic states, 4 runs (110 to 134 atoms): 81 to 1,481 s each on 16 vCPUs (AMD EPYC, Intel Xeon).", "a search for a fragment's poses with the learned potential PET-MAD (123 atoms): 3,363 s on 16 vCPUs (Intel Xeon).", "a search for a step's saddles with the learned potential PET-MAD, 3 runs (124 to 134 atoms): 570 to 3,779 s each on 16 vCPUs (AMD EPYC, Intel Xeon).", "a search for a fragment's poses among spectators with the learned potential PET-MAD (133 atoms): 1,035 s on 16 vCPUs (AMD EPYC).", "rev-vdW-DF2 search for a saddle and its ends in our DFT code, with the learned potential PET-MAD choosing the steps (134 atoms): 2,231 s on 16 vCPUs (AMD EPYC).", "r²SCAN+rVV10 single point on a slab in our DFT code, with a search for lower electronic states, 2 runs (110 to 134 atoms): 335 to 661 s each on 16 vCPUs (AMD EPYC, Intel Xeon).", "optB88-vdW single point on a slab in our DFT code, with a search for lower electronic states, 2 runs (110 to 134 atoms): 96 to 148 s each on 16 vCPUs (AMD EPYC, Intel Xeon).", "RPBE single point on a slab in our DFT code, with a search for lower electronic states, 2 runs (110 to 134 atoms): 61 to 124 s each on 16 vCPUs (AMD EPYC, Intel Xeon).", "rev-vdW-DF2 force constants of an adsorbate by finite differences in our DFT code, 4 runs (134 atoms): 1,292 to 4,137 s each on 16 vCPUs (AMD EPYC, Intel Xeon)."]}